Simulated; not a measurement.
{"formula": "Ra2VSe4", "space_group": "P2_1/m", "property": "relaxed structure and formation energy", "method": {"name": "r²SCAN+rVV10", "program": "dft", "known_error": "On compounds with a large volume per atom in our tests, it missed measured formation enthalpies by 0.06 eV per atom and volumes by 1.7% on average."}, "notes": ["DFT took every step of the relaxation. No distortion of lower symmetry was looked for, except any that an order of spins or orbitals brings, so the crystal may be unstable against one.", "The values with spin–orbit coupling rest on a further run, with no atom moved and the spins started along c. All the others leave it out.", "The hull is built from a list of measured and predicted phases of these elements, in the same method. Most of those were relaxed by a learned potential and then loosely by DFT, which in a few left the potential's cell as it was.", "In our tests the cohesive energies of 22 transition metals missed by 0.4 eV per atom on average, and a compound carries its elements' errors in proportion.", "A label such as Ra1 counts that element's sites, in the structure's order.", "The formation energy is relative to bcc Ra, bcc V and trigonal Se.", "Our list of phases has no other structure of this formula, so none was compared.", "Nearly all the compounds of Ra from which the hull is built are copies of like elements' compounds, so a missing competing phase is likelier than usual.", "Radium has no stable isotope, so this crystal is radioactive.", "Its gap is called direct or indirect in the zone of the magnetic cell, which is twice as large as the crystal's primitive cell and folds its bands.", "Without a U, the gap in r²SCAN+rVV10 of a compound with moments on an open d shell can be several times too narrow.", "r²SCAN+rVV10 can choose the wrong magnetic order, or give one to a crystal that really has none."], "values": {"formation_energy_eV_per_atom": -1.691, "energy_above_hull_meV_per_atom": 5, "cohesive_energy_eV_per_atom": 4.42, "band_gap_eV": 0.37, "gap_is_direct": false, "least_direct_gap_eV": 0.39, "density_g_per_cm3": 6.13, "volume_Å3_per_atom": 31.67, "magnetic_order": "antiferromagnetic", "kind_of_order_is_decided_in_this_method": true, "net_moment_μB_per_formula_unit": 0.0, "formation_energy_with_spin_orbit_eV_per_atom": -1.689, "band_gap_with_spin_orbit_eV": 0.37, "dimensions_of_bonding": 3, "is_polar": false, "nearest_neighbours_Å": {"V–Se": 2.31, "Ra–Se": 3.32}, "neighbours": {"Ra1": "8 Se at 3.42 to 3.57 Å", "Ra2": "9 Se at 3.32 to 3.68 Å", "V": "4 Se (2 at 2.31, 1 at 2.34 and 1 at 2.37 Å) [VSe₄ tetrahedron, angles 102 to 115°]", "Se1": "1 V at 2.37 Å and 5 Ra at 3.41 to 3.68 Å", "Se2": "1 V at 2.34 Å and 4 Ra (1 at 3.32, 1 at 3.42 and 2 at 3.57 Å)", "Se3": "1 V at 2.31 Å and 4 Ra at 3.41 to 3.55 Å"}, "shortest_distances_of_other_pairs_Å": {"Ra–V": 3.77}, "lowest_mixture_of_other_formulas": [{"formula": "RaVSe3", "space_group": "Cmc2_1", "share_of_atoms": 0.714, "formation_energy_eV_per_atom": -1.473, "structure_is_by_analogy": true}, {"formula": "RaSe", "space_group": "Fm-3m", "share_of_atoms": 0.286, "formation_energy_eV_per_atom": -2.251, "structure_is_by_analogy": true}], "energy_above_that_mixture_meV_per_atom": 5}, "structure": {"cell": {"a": 6.969, "b": 7.007, "c": 9.655, "beta": 109.92}, "sites": [["Ra", "2e", 0.1824, 0.25, 0.4089], ["Ra", "2e", 0.2948, 0.25, 0.9665], ["V", "2e", 0.69, 0.25, 0.78], ["Se", "2e", 0.8485, 0.25, 0.0391], ["Se", "2e", 0.9133, 0.25, 0.6461], ["Se", "4f", 0.4689, 0.507, 0.7147]], "relaxed_in": "r²SCAN+rVV10", "before_relaxation": {"source": "a guess, made by putting other elements into another crystal's structure, with its cell estimated from like compounds, by learned potentials and a fit to DFT's volumes", "space_group": "P2_1/m", "cell": {"a": 7.152, "b": 7.143, "c": 9.901, "beta": 109.91}, "sites": [["Ra", "2e", 0.2072, 0.25, 0.4227], ["Ra", "2e", 0.2904, 0.25, 0.9581], ["V", "2e", 0.7118, 0.25, 0.792], ["Se", "2e", 0.8676, 0.25, 0.0561], ["Se", "2e", 0.9207, 0.25, 0.6413], ["Se", "4f", 0.4926, 0.5064, 0.7261]]}}, "notes_on_the_results": {"notes": ["Through its 8 Se, Ra1 shares faces with 2 Ra, edges with 6 Ra and 3 V, and corners with 7 Ra and 2 V. Through its 9 Se, Ra2 shares faces with 4 Ra and 1 V, edges with 4 Ra and 3 V, and corners with 9 Ra. Through its 4 Se, V shares a face with 1 Ra, edges with 6 Ra, and corners with 2 Ra.", "The relaxed crystal is itself among the listed phases, one built by analogy with a form of Ba₂VSe₄."]}, "run_times": {"relaxation_and_ground_state": ["r²SCAN+rVV10 single point (14 atoms, 24 k-points, spin-polarised): 2.9 min on 4 vCPUs (Intel Xeon).", "r²SCAN+rVV10 single point, 17 runs: from 30 s (14 atoms, 72 k-points, light settings) to 5.7 min (28 atoms, 112 k-points, spin-polarised) on 16 vCPUs, summing to 33 min.", "r²SCAN+rVV10 relaxation (14 atoms, 90 k-points, spin-polarised, 8 steps): 9.6 min on 16 vCPUs (Intel Xeon).", "r²SCAN+rVV10 single point with band energies, 4 runs (28 atoms, spin-polarised): from 4.4 min (18 k-points, bands at 14 k-points) to 15 min (112 k-points, bands at 139 k-points) on 16 vCPUs (Intel Xeon), summing to 42 min.", "r²SCAN+rVV10+SOC single point with band energies (28 atoms, 18 k-points, bands at 14 k-points): 50 min on 16 vCPUs (Intel Xeon).", "Together these used 36 vCPU-hours."]}}